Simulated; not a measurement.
{"formula": "Mg6RhSn2", "space_group": "P-62m", "property": "Bader charges", "method": {"name": "r²SCAN, with Bader's analysis of the density", "program": "our DFT code", "known_error": "In our tests on over 100 crystals, our DFT code's and VASP's mean charges of an element differed by 0.01 e in the median, and by about 0.3 e at most, in perchlorates, where our DFT code's match a calculation with all the electrons."}, "notes": ["A Bader charge is not an oxidation state: in a salt it's usually smaller, and in an alloy it also counts how the atoms share the space.", "Our own script averages the atoms' charges, and gives any maximum of the density on a bond between two like atoms of a non-metal or metalloid to those atoms.", "Electrons between the atoms, as in an electride, count as an atom's unless the density has a maximum there.", "The values leave out spin–orbit coupling."], "values": {"mean_charges_e": {"Mg": 1.47, "Rh": -4.16, "Sn": -2.34}, "mean_basin_volumes_Å3": {"Mg": 7.5, "Rh": 48.6, "Sn": 47.1}}, "structure": {"cell": {"a": 8.032, "c": 3.366}, "sites": [["Mg", "3f", 0.3576, 0, 0], ["Mg", "3g", 0.7462, 0, 0.5], ["Rh", "1a", 0, 0, 0], ["Sn", "2d", "1/3", "2/3", 0.5]], "relaxed_in": "r²SCAN", "starting_structure": "a calculated one from the Alexandria database"}, "ground_state": {"method": "r²SCAN", "program": "our DFT code", "energy_above_hull_meV_per_atom": 41, "magnetic_order": "none"}, "run_times": {"this_property": ["Our DFT code, r²SCAN single point with Bader charges (9 atoms, 540 k-points): 28 s on 4 vCPUs (AMD EPYC)."]}}